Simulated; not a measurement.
{"formula": "AgOsCl6", "space_group": "P4_2/m", "property": "relaxed structure and formation energy", "method": {"name": "r²SCAN", "program": "dft", "known_error": "On oxides and halides in our tests, it missed measured formation enthalpies by 0.07 eV per atom and volumes by 1% on average. Its competing phases and elements may have used any of our builds. Put on one zero, their energies agreed within 0.13 meV per atom in nine of ten, but about one magnetic run in fifty ended in another state."}, "notes": ["A learned potential took the relaxation's first steps, and DFT finished it. No distortion of lower symmetry was looked for, except any that an order of spins or orbitals brings, so the crystal may be unstable against one.", "The values with spin–orbit coupling rest on a further run, with no atom moved and the spins started along c. All the others leave it out.", "The hull is built from a list of measured and predicted phases of these elements, in the same method. Most of those were relaxed by a learned potential and then loosely by DFT, which in a few left the potential's cell as it was.", "In our tests the cohesive energies of 22 transition metals missed by 0.4 eV per atom on average, and a compound carries its elements' errors in proportion.", "A label such as Cl1 counts that element's sites, in the structure's order.", "The formation energy is relative to fcc Ag, hcp Os and Cl₂ molecules.", "Our list of phases has no other structure of this formula, so none was compared.", "Its gap is called direct or indirect in the zone of the magnetic cell, which is twice as large as the crystal's primitive cell and folds its bands.", "With spin–orbit coupling a gap in r²SCAN is usually too narrow, so it needn't be nearer the real one than the gap without.", "The magnetic orders were compared without spin–orbit coupling, which is strong on Os, and can change which is lowest.", "r²SCAN can choose the wrong magnetic order, or give one to a crystal that really has none."], "caution": "Some of these results are doubtful; see the notes after them.", "values": {"formation_energy_eV_per_atom": -0.658, "energy_above_hull_meV_per_atom": 0, "cohesive_energy_eV_per_atom": 3.01, "band_gap_eV": 0.81, "gap_is_direct": false, "least_direct_gap_eV": 0.82, "density_g_per_cm3": 4.19, "volume_Å3_per_atom": 25.32, "magnetic_order": "antiferromagnetic", "kind_of_order_is_decided_in_this_method": true, "net_moment_μB_per_formula_unit": 0.0, "formation_energy_with_spin_orbit_eV_per_atom": -0.659, "band_gap_with_spin_orbit_eV": 0.7, "dimensions_of_bonding": 3, "is_polar": false, "nearest_neighbours_Å": {"Os–Cl": 2.3, "Ag–Cl": 2.64}, "neighbours": {"Ag": "8 Cl (4 at 2.64 and 4 at 3.30 Å) [distorted AgCl₈ triangular dodecahedron]", "Os": "6 Cl (2 at 2.30 and 4 at 2.32 Å) [OsCl₆ octahedron]", "Cl1": "1 Os at 2.30 Å and 2 Ag at 3.30 Å", "Cl2": "1 Os at 2.32 Å and 1 Ag at 2.64 Å (Os–Cl–Ag 111°)"}, "lowest_mixture_of_other_formulas": [{"formula": "OsCl5", "space_group": "P-1", "share_of_atoms": 0.6, "formation_energy_eV_per_atom": -0.619, "structure_is_from": "OQMD"}, {"formula": "Ag2OsCl6", "space_group": "P-1", "share_of_atoms": 0.225, "formation_energy_eV_per_atom": -0.64, "structure_is_from": "our own calculations"}, {"formula": "Ag3Cl4", "space_group": "P-1", "share_of_atoms": 0.175, "formation_energy_eV_per_atom": -0.626, "structure_is_by_analogy": true}], "energy_above_that_mixture_meV_per_atom": -33}, "structure": {"cell": {"a": 6.152, "c": 10.706}, "sites": [["Ag", "2e", 0, 0, 0.25], ["Os", "2c", 0, 0.5, 0], ["Cl", "4j", 0.2332, 0.2087, 0], ["Cl", "8k", 0.2087, 0.6656, 0.1533]], "relaxed_in": "r²SCAN", "before_relaxation": {"source": "a guess, made by putting other elements into another crystal's structure, and relaxing or resizing it with learned potentials", "space_group": "P4_2/m", "cell": {"a": 6.12, "c": 10.242}, "sites": [["Ag", "2e", 0, 0, 0.25], ["Os", "2c", 0, 0.5, 0], ["Cl", "4j", 0.2236, 0.197, 0], ["Cl", "8k", 0.2109, 0.6634, 0.1589]]}}, "notes_on_the_results": {"notes": ["Through its 8 Cl, Ag shares edges with 2 Ag and 4 Os. Through its 6 Cl, Os shares edges with 4 Ag.", "The relaxed crystal is itself among the listed phases, one built by analogy with a form of NaOsCl₆.", "Its band edges weren't searched for again with spin–orbit coupling, so its gap with that may be too wide.", "Without a U, the gap in r²SCAN of a compound with moments on an open d shell can be several times too narrow."]}, "run_times": {"relaxation_and_ground_state": ["The learned potential PET-MAD, first guess at the structure, which DFT may not use (16 atoms): 13 s on 4 vCPUs (Intel Xeon).", "r²SCAN single point, 3 runs (16 atoms): from 11 s (75 k-points, light settings) to 22 s (64 k-points, spin-polarised, light settings) on 4 vCPUs (Intel Xeon), summing to 53 s.", "r²SCAN single point, 9 runs (spin-polarised): from 9 s (16 atoms, 75 k-points, light settings) to 51 s (32 atoms, 32 k-points, light settings) on 16 vCPUs (Intel Xeon), summing to 4.1 min.", "r²SCAN relaxation (16 atoms, 75 k-points, spin-polarised, 6 steps): 19 s on 16 vCPUs (Intel Xeon).", "r²SCAN single point with band energies, 3 runs (32 atoms, spin-polarised): from 30 s (3×3×3 k-mesh, bands at 12 k-points) to 94 s (54 k-points, bands at 72 k-points) on 16 vCPUs (Intel Xeon), summing to 3.3 min.", "r²SCAN+SOC single point with band energies (32 atoms, 3×3×3 k-mesh, bands at 12 k-points): 2.6 min on 16 vCPUs (Intel Xeon).", "Together these used 2.8 vCPU-hours."]}}